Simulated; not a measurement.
{"formula": "Rh2AuZn9", "space_group": "P4/mmm", "property": "relaxed structure and formation energy", "method": {"name": "r²SCAN", "program": "dft", "known_error": "On alloys and other crystals with few anions or none in our tests, it missed measured formation enthalpies by 0.05 eV per atom and volumes by 1.5% on average. Its competing phases and elements may have used any of our builds. Put on one zero, their energies agreed within 0.13 meV per atom in nine of ten, but about one magnetic run in fifty ended in another state."}, "notes": ["A learned potential took the relaxation's first steps, and DFT finished it. No distortion of lower symmetry was looked for, except any that an order of spins or orbitals brings, so the crystal may be unstable against one.", "The values with spin–orbit coupling rest on a further run, with no atom moved. All the others leave it out.", "The hull is built from a list of measured and predicted phases of these elements, in the same method. Most of those were relaxed by a learned potential and then loosely by DFT, which in a few left the potential's cell as it was.", "In our tests the cohesive energies of 22 transition metals missed by 0.4 eV per atom on average, and a compound carries its elements' errors in proportion.", "The states at the Fermi level are averaged over about 0.1 eV.", "A label such as Zn1 counts that element's sites, in the structure's order.", "The formation energy is relative to fcc Rh, fcc Au and hcp Zn.", "Our list of phases has no other structure of this formula, so none was compared."], "values": {"formation_energy_eV_per_atom": -0.293, "energy_above_hull_meV_per_atom": 24, "cohesive_energy_eV_per_atom": 2.59, "band_gap_eV": 0.0, "states_at_fermi_level_per_eV_per_atom": 0.28, "unenhanced_sommerfeld_coefficient_mJ_per_K2_per_mol_of_atoms": 0.66, "density_g_per_cm3": 9.86, "volume_Å3_per_atom": 13.92, "magnetic_order": "none", "formation_energy_with_spin_orbit_eV_per_atom": -0.295, "band_gap_with_spin_orbit_eV": 0.0, "states_at_fermi_level_with_spin_orbit_per_eV_per_atom": 0.28, "dimensions_of_bonding": 3, "is_polar": false, "nearest_neighbours_Å": {"Rh–Zn": 2.63, "Zn–Zn": 2.64, "Au–Zn": 2.69}, "neighbours": {"Rh": "12 Zn (4 at 2.63, 4 at 2.69 and 4 at 2.70 Å) [cuboctahedron]", "Au": "12 Zn (4 at 2.69 and 8 at 2.79 Å) [cuboctahedron]", "Zn1": "4 Au at 2.69 Å and 8 Zn at 2.79 Å [cuboctahedron]", "Zn2": "4 Rh at 2.63 Å and 8 Zn at 2.69 Å [cuboctahedron]", "Zn3": "8 Zn (4 at 2.64 and 4 at 2.69 Å) and 4 Rh at 2.69 Å [cuboctahedron]", "Zn4": "8 Zn (2 at 2.64, 4 at 2.69 and 2 at 2.79 Å), 2 Rh at 2.70 Å and 2 Au at 2.79 Å [cuboctahedron]"}, "shortest_distances_of_other_pairs_Å": {"Rh–Rh": 3.65, "Au–Au": 3.8, "Rh–Au": 3.95}, "lowest_mixture_of_other_formulas": [{"formula": "RhZn3", "space_group": "I4/mmm", "share_of_atoms": 0.667, "formation_energy_eV_per_atom": -0.386, "structure_is_from": "Alexandria"}, {"formula": "AuZn3", "space_group": "Pm-3n", "share_of_atoms": 0.333, "formation_energy_eV_per_atom": -0.18, "structure_is_from": "the Materials Project"}], "energy_above_that_mixture_meV_per_atom": 24}, "structure": {"cell": {"a": 3.805, "c": 11.539}, "sites": [["Rh", "2g", 0, 0, 0.342], ["Au", "1a", 0, 0, 0], ["Zn", "1c", 0.5, 0.5, 0], ["Zn", "2e", 0, 0.5, 0.5], ["Zn", "2h", 0.5, 0.5, 0.3347], ["Zn", "4i", 0, 0.5, 0.1765]], "relaxed_in": "r²SCAN", "before_relaxation": {"source": "a calculated one from the Alexandria database", "space_group": "P4/mmm", "cell": {"a": 3.851, "c": 11.748}, "sites": [["Rh", "2g", 0, 0, 0.3418], ["Au", "1a", 0, 0, 0], ["Zn", "1c", 0.5, 0.5, 0], ["Zn", "2e", 0, 0.5, 0.5], ["Zn", "2h", 0.5, 0.5, 0.3357], ["Zn", "4i", 0, 0.5, 0.1773]]}}, "notes_on_the_results": {"notes": ["No lower state came from starting with parallel or opposed spins."]}, "run_times": {"relaxation_and_ground_state": ["The learned potential PET-MAD, first guess at the structure, which DFT may not use (12 atoms): 14 s on 4 vCPUs (AMD EPYC).", "r²SCAN single point, 10 runs (12 atoms): from 9 s (196 k-points, light settings) to 23 s (243 k-points, spin-polarised, light settings) on 4 vCPUs (AMD EPYC), summing to 2.4 min.", "r²SCAN single point, 4 runs (24 atoms, spin-polarised, light settings): from 15 s (100 k-points) to 24 s (128 k-points) on 16 vCPUs (AMD EPYC), summing to 69 s.", "r²SCAN relaxation, 2 runs (12 atoms): 12 s (256 k-points, 6 steps) and 14 s (486 k-points, 5 steps) on 16 vCPUs (AMD EPYC).", "r²SCAN single point with band energies (12 atoms, 256 k-points, bands at 126 k-points): 11 s on 16 vCPUs (AMD EPYC).", "r²SCAN single point with density of states (12 atoms, 128 k-points, 1,024-point k-mesh for the density of states): 23 s on 4 vCPUs (AMD EPYC).", "r²SCAN+SOC single point with density of states (12 atoms, 128 k-points, 1,024-point k-mesh for the density of states): 22 s on 16 vCPUs (AMD EPYC).", "Together these used 46 vCPU-minutes."]}}